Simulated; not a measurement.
{"subject": "A step of wet etching: the Si–O bond of SiF₃–OZr(OH)₃, attacked in water by water, helped by H₃PO₄, with 3 further water molecules", "context": "The cluster is a free molecule that stands for one site of a silicate of Zr, with no lattice to hold it. A metal starts with at most four neighbours here, fewer than it has in many solids, and so may react far more easily than its film. Its levels include its uptake of water, which is taken to be fast, so they aren't like for like with a nonmetal's. It can take up only the case's own few waters, which it shares with any second metal, so it may still have too few. The etchant is met in hot phosphoric acid. Clusters and etchants are crossed systematically, so this needn't be a workable etch, and one step's rate isn't a film's etch rate.", "cluster_smiles": "[OH][Zr]([OH])([OH])[O:2][Si:1](F)(F)F", "etchant_smiles": "[OH2:3].OP(O)(O)=O", "numbered_atoms": "1 is the centre, 2 leaves it, and 3 or an atom like it attacks. Protons on N, O, S and halogens are free to move, so the names are of the starting forms.", "total_charge": 0, "method": {"search": "A learned potential (OrbMol-v2), with a correction for the solvent that we fitted to DFT, searched at random for the complexes, intermediates and saddles, with protons passing directly or by way of the other molecules. It kept only paths on which the named etchant breaks the named bond, though a water may bind the centre too, and which leave the cluster's other bonds whole. So an attack by another of the molecules, on another bond or on a capping group may be faster. It also left out structures with a further bridge to a metal, which can be much lower. Most of that search ran on a quicker network that we taught to copy the potential, which then refined the lowest. A second search tried more of the waters on each metal, and other ways of sharing them and their protons, at the minima and saddles of the likelier paths, and a third did so again at those that then seemed to decide the barrier. DFT converged those that seemed clearly lower, and ωB97M-V chose among them. B3LYP-D4 binds each of a metal's ligands about 10 kJ/mol more weakly than ωB97M-V. That, and its liking for H₃O⁺, were then allowed for in choosing those forms, the paths and the side wells. All structures are closed shells, so no path by way of radicals, or of the solid's own electrons and holes, was searched.", "structures_and_vibrations": "B3LYP-D4 in PySCF, in a C-PCM continuum of water with SMD's radii (but at least 2 Å for metals), then converged the lowest candidates, followed each saddle downhill to both its ends by relaxations in short steps, and gave the vibrations, by differences of its forces. Its basis is def2-SVP on H to F, and def2-TZVP on heavier atoms without the main groups' f functions, with diffuse functions on N, chalcogens and halogens. Every structure, vibration and energy here is from DFT or beyond. ", "energies": "Final energies are single points by PySCF, in the def2-TZVPD basis with density fitting, in SMD's continuum of water at 25 °C, with SMD18's radii for Br and I and at least 2 Å for each metal. Elements past Kr have def2's scalar-relativistic core potentials, and there is no other relativity, no spin–orbit coupling and no counterpoise correction. The second continuum is C-PCM, with 1.2 times the van der Waals radii (1.32 Å for H, and at least 2.4 Å for metals) and no surface tensions. The values in a vacuum are on the same structures. There most ions with two or more negative charges don't bind their last electrons, which only the basis holds in. CCSD(T) is a composite estimate of its basis limit in a vacuum, with ωB97M-V's solvation energy added: Hartree–Fock in quadruple zeta, MP2's correlation extrapolated from triple and quadruple zeta (both by PySCF), and Psi4's DLPNO-CCSD(T) less its local MP2 in triple zeta, with its normal cut-offs, but for a tight one on pairs and looser ones on triples. The bases are jun-cc-pV(n+d)Z for H, B to F and Al to Cl, cc-pwCVnZ for the d block, and aug-cc-pwCVnZ less its highest diffuse shell for the heavier p block, with core potentials from Cu on. The d block's outer cores and the heavier p block's d shells are correlated, and other cores are frozen. On 14 small reactions of ours, the local approximation was 0.014 eV (0.6% of their mean size) from canonical CCSD(T) on average, and at most 0.04 eV (3%), and bound every complex a little too weakly.", "charges_and_bond_orders": "Charges, Wiberg's bond orders (both in intrinsic atomic orbitals) and frontier levels are ωB97M-V's in SMD. Atoms are numbered by their lines in that point's own structure, and angles are in degrees.", "free_energies": "A free energy adds to each method's energy the zero-point and thermal terms of a rigid rotor and harmonic oscillator, with Grimme's free-rotor entropy for soft modes, at 1 mol/L. Each state is the lowest arrangement that was found for it, with no symmetry number or entropy of conformers, so values are for one bond. Changes of conformer and of hydrogen bonds, the moves of protons away from an intermediate's centre or within the reactants' and products' complexes, and a metal's uptake of water are all taken to be fast.", "barriers_and_rates": "The barrier is the largest rise in free energy along the path, from the separate reactants, their complex, or any intermediate that is reached before that rise's top. B3LYP-D4, with estimated thermal terms, judges which minima off the path are so reached. But where such a minimum seemed deep enough to raise the barrier, and its way in lay within about 30 kJ/mol of that top, ωB97M-V at 25 °C settles it for all methods. Every method's barrier is along the path that is lowest by ωB97M-V, which needn't be its own lowest. Rates are Eyring's, with no tunnelling or recrossing. The continuum is that of pure water at 25 °C at every temperature, which is a rough stand-in for a hot or concentrated bath, and its own entropy is counted in the energy. Bringing molecules together costs a gas's entropy here, so a barrier from the separate reactants probably grows too fast with temperature, by roughly 15 kJ/mol in 100 K, and these rates give no reliable activation energy."}, "known_errors": "These calculations missed their check against measurements, in every method. On 31 measured rates of molecules in water, ωB97M-V's barriers are 13 kJ/mol (17%) off on average, which is over a hundredfold in rate. It orders 49 of 53 clearly different pairs of molecules' rates rightly, but its differences are about as far off as the measured ones are large. Against 19 etch rates of Si, Ge and their compounds, each taken as one site's barrier, it's 27 kJ/mol (30%) off, and orders only 16 of 21 clear pairs rightly, so it doesn't predict selectivities. Its 22 activation energies are 30 kJ/mol (51%) too low on average. No molecule tested an oxidation, fluoride's attack on Si, or any bond of Si or Ge but Si–O, and nothing tested HfO₂, ZrO₂, a low-k film or any III–V compound but AlN. For Si–O bonds, ωB97M-V's barriers are 13 kJ/mol (19%) too high on average for four methylsiloxanes with H₃O⁺ and OH⁻, but 30 (30%) too low against six etch rates of silica. Water's own path also runs in such a bath, so a barrier above water's doesn't mean that this etchant slows the step. In our own tests, three new searches in place of the one, with an earlier and less thorough way of following them up, moved 102 barriers by 4 kJ/mol (6%) on average, 13 of them by over 10, and by at most 26. Converging and vibrating the structures again in a triple-zeta basis on every atom moved 21 smaller cases' barriers by 1.2 kJ/mol (1.4%) on average, and by at most 4. The forces leave out the grid's response. Adding it, on a finer grid, moved 34 structures' free energies by 0.3 kJ/mol on average (0.4% of a typical barrier), and by at most 3.", "separate_reactants": {"about": "The zero of every level is the cluster alone at 1 mol/L, and the etchant together with its waters at 1 mol/L, each in the continuum. Its metal has taken up no more water there, so the other levels include any that it then binds.", "cluster": {"centre": "Si6", "centre's_charge": 2.12, "centre's_neighbours": [{"atoms": "Si6–O5", "group": "O(Zr), which leaves", "length_ang": 1.564, "bond_order": 0.9, "charge": -0.98, "hydrogen_bonds_accepted": 0}, {"atoms": "Si6–F7", "group": "F", "length_ang": 1.594, "bond_order": 0.64, "charge": -0.58, "hydrogen_bonds_accepted": 0, "angle_from_the_leaving_atom": 114}, {"atoms": "Si6–F8", "group": "F", "length_ang": 1.594, "bond_order": 0.64, "charge": -0.58, "hydrogen_bonds_accepted": 0, "angle_from_the_leaving_atom": 113}, {"atoms": "Si6–F9", "group": "F", "length_ang": 1.594, "bond_order": 0.64, "charge": -0.58, "hydrogen_bonds_accepted": 0, "angle_from_the_leaving_atom": 113}], "highest_filled_eV": -11.556, "lowest_empty_eV": 0.479}, "etchant_with_its_waters": {"molecules": "H₃PO₄ + 4 H₂O", "highest_filled_eV": -11.133}}, "mechanism": "associative: the centre takes a new group, and the bond breaks afterwards", "lowest_path_found": [{"point": "the reactants' complex", "molecules": "SiZrH₈O₆F₃⁺ + H₂PO₄⁻ + 2 H₂O", "free_energy_at_25_C_kJ_per_mol": {"ωB97M-V": -46.4, "PBE0-D3(BJ)": -36.0, "r²SCAN-D4": -45.0, "LC-ωPBE-D3(BJ)": -44.8, "ωB97M-V in C-PCM": -55.8}, "energy_without_thermal_terms_by_ωB97M-V_kJ_per_mol": -128.7, "centre": "Si6", "centre's_charge": 2.1, "centre's_neighbours": [{"atoms": "Si6–O5", "group": "O(Zr), which leaves", "length_ang": 1.566, "bond_order": 0.9, "charge": -0.97, "hydrogen_bonds_accepted": 0}, {"atoms": "Si6–F7", "group": "F", "length_ang": 1.596, "bond_order": 0.64, "charge": -0.58, "hydrogen_bonds_accepted": 0, "angle_from_the_leaving_atom": 114}, {"atoms": "Si6–F8", "group": "F", "length_ang": 1.595, "bond_order": 0.64, "charge": -0.58, "hydrogen_bonds_accepted": 0, "angle_from_the_leaving_atom": 113}, {"atoms": "Si6–F9", "group": "F", "length_ang": 1.596, "bond_order": 0.64, "charge": -0.58, "hydrogen_bonds_accepted": 0, "angle_from_the_leaving_atom": 114}]}, {"point": "saddle 1", "what": "Between the two ends of its descents, Si6–O18 forms, H26 moves from O17 to O13 and H32 moves from O18 to O17.", "unstable_mode_per_cm": "404i", "that_mode_mostly_changes": ["O18–H32", "O17–H32"], "free_energy_at_25_C_kJ_per_mol": {"ωB97M-V": -18.5, "PBE0-D3(BJ)": -9.1, "r²SCAN-D4": -26.4, "LC-ωPBE-D3(BJ)": -22.3, "ωB97M-V in C-PCM": -22.4}, "energy_without_thermal_terms_by_ωB97M-V_kJ_per_mol": -92.9, "centre": "Si6", "centre's_charge": 2.01, "centre's_neighbours": [{"atoms": "Si6–O5", "group": "O(Zr), which leaves", "length_ang": 1.626, "bond_order": 0.75, "charge": -0.92, "hydrogen_bonds_accepted": 0}, {"atoms": "Si6–F7", "group": "F", "length_ang": 1.637, "bond_order": 0.59, "charge": -0.6, "hydrogen_bonds_accepted": 0, "angle_from_the_leaving_atom": 122}, {"atoms": "Si6–F8", "group": "F", "length_ang": 1.636, "bond_order": 0.59, "charge": -0.6, "hydrogen_bonds_accepted": 0, "angle_from_the_leaving_atom": 121}, {"atoms": "Si6–F9", "group": "F", "length_ang": 1.684, "bond_order": 0.54, "charge": -0.64, "hydrogen_bonds_accepted": 0, "angle_from_the_leaving_atom": 95}, {"atoms": "Si6–O18", "group": "OH", "length_ang": 1.849, "bond_order": 0.45, "charge": -0.78, "hydrogen_bonds_accepted": 2, "angle_from_the_leaving_atom": 89}], "other_changing_bonds": [{"atoms": "O13–H26", "length_ang": 1.456, "bond_order": 0.23}, {"atoms": "O17–H26", "length_ang": 1.051, "bond_order": 0.6}, {"atoms": "O17–H32", "length_ang": 1.142, "bond_order": 0.49}, {"atoms": "O18–H32", "length_ang": 1.288, "bond_order": 0.35}]}, {"point": "intermediate 1", "what": "an adduct", "molecules": "SiZrH₁₀O₇F₃⁺ + H₂PO₄⁻ + H₂O", "free_energy_at_25_C_kJ_per_mol": {"ωB97M-V": -49.3, "PBE0-D3(BJ)": -33.4, "r²SCAN-D4": -47.9, "LC-ωPBE-D3(BJ)": -49.2, "ωB97M-V in C-PCM": -49.6}, "energy_without_thermal_terms_by_ωB97M-V_kJ_per_mol": -135.4, "centre": "Si6", "centre's_charge": 1.98, "centre's_neighbours": [{"atoms": "Si6–O5", "group": "O(Zr), which leaves", "length_ang": 1.642, "bond_order": 0.72, "charge": -0.9, "hydrogen_bonds_accepted": 0}, {"atoms": "Si6–F7", "group": "F", "length_ang": 1.731, "bond_order": 0.46, "charge": -0.61, "hydrogen_bonds_accepted": 1, "angle_from_the_leaving_atom": 92}, {"atoms": "Si6–F8", "group": "F", "length_ang": 1.636, "bond_order": 0.59, "charge": -0.6, "hydrogen_bonds_accepted": 0, "angle_from_the_leaving_atom": 117}, {"atoms": "Si6–F9", "group": "F", "length_ang": 1.753, "bond_order": 0.46, "charge": -0.62, "hydrogen_bonds_accepted": 1, "angle_from_the_leaving_atom": 92}, {"atoms": "Si6–O18", "group": "OH", "length_ang": 1.662, "bond_order": 0.72, "charge": -0.92, "hydrogen_bonds_accepted": 0, "angle_from_the_leaving_atom": 123}]}, {"point": "saddle 2", "what": "Between the two ends of its descents, H26 moves from O14 to O5.", "unstable_mode_per_cm": "785i", "that_mode_mostly_changes": ["O14–H26", "O5–H26"], "free_energy_at_25_C_kJ_per_mol": {"ωB97M-V": -30.3, "PBE0-D3(BJ)": -18.1, "r²SCAN-D4": -34.0, "LC-ωPBE-D3(BJ)": -33.1, "ωB97M-V in C-PCM": -30.7}, "energy_without_thermal_terms_by_ωB97M-V_kJ_per_mol": -104.5, "centre": "Si6", "centre's_charge": 1.99, "centre's_neighbours": [{"atoms": "Si6–O5", "group": "OH(Zr), which leaves", "length_ang": 1.667, "bond_order": 0.67, "charge": -0.91, "hydrogen_bonds_accepted": 0}, {"atoms": "Si6–F7", "group": "F", "length_ang": 1.632, "bond_order": 0.61, "charge": -0.59, "hydrogen_bonds_accepted": 0, "angle_from_the_leaving_atom": 116}, {"atoms": "Si6–F8", "group": "F", "length_ang": 1.722, "bond_order": 0.48, "charge": -0.61, "hydrogen_bonds_accepted": 1, "angle_from_the_leaving_atom": 92}, {"atoms": "Si6–F9", "group": "F", "length_ang": 1.734, "bond_order": 0.47, "charge": -0.61, "hydrogen_bonds_accepted": 1, "angle_from_the_leaving_atom": 92}, {"atoms": "Si6–O16", "group": "OH", "length_ang": 1.666, "bond_order": 0.7, "charge": -0.88, "hydrogen_bonds_accepted": 1, "angle_from_the_leaving_atom": 123}], "other_changing_bonds": [{"atoms": "O5–H26", "length_ang": 1.198, "bond_order": 0.41}, {"atoms": "O14–H26", "length_ang": 1.222, "bond_order": 0.41}], "other_imaginary_modes_counted_as_real_per_cm": ["63i"]}, {"point": "intermediate 2", "what": "an adduct", "molecules": "SiZrH₁₀O₇F₃⁺ + H₂PO₄⁻ + H₂O", "free_energy_at_25_C_kJ_per_mol": {"ωB97M-V": -35.6, "PBE0-D3(BJ)": -19.6, "r²SCAN-D4": -34.6, "LC-ωPBE-D3(BJ)": -37.0, "ωB97M-V in C-PCM": -40.8}, "energy_without_thermal_terms_by_ωB97M-V_kJ_per_mol": -121.4, "centre": "Si6", "centre's_charge": 2.02, "centre's_neighbours": [{"atoms": "Si6–O5", "group": "OH(Zr), which leaves", "length_ang": 1.723, "bond_order": 0.58, "charge": -0.81, "hydrogen_bonds_accepted": 0}, {"atoms": "Si6–F7", "group": "F", "length_ang": 1.69, "bond_order": 0.51, "charge": -0.63, "hydrogen_bonds_accepted": 0, "angle_from_the_leaving_atom": 88}, {"atoms": "Si6–F8", "group": "F", "length_ang": 1.629, "bond_order": 0.61, "charge": -0.59, "hydrogen_bonds_accepted": 0, "angle_from_the_leaving_atom": 117}, {"atoms": "Si6–F9", "group": "F", "length_ang": 1.679, "bond_order": 0.53, "charge": -0.64, "hydrogen_bonds_accepted": 0, "angle_from_the_leaving_atom": 89}, {"atoms": "Si6–O17", "group": "OH", "length_ang": 1.671, "bond_order": 0.69, "charge": -0.87, "hydrogen_bonds_accepted": 1, "angle_from_the_leaving_atom": 124}]}, {"point": "saddle 3", "what": "Between the two ends of its descents, Si6–O5 breaks.", "unstable_mode_per_cm": "67i", "that_mode_mostly_changes": ["O5–Si6"], "free_energy_at_25_C_kJ_per_mol": {"ωB97M-V": -10.8, "PBE0-D3(BJ)": 4.8, "r²SCAN-D4": -12.8, "LC-ωPBE-D3(BJ)": -5.1, "ωB97M-V in C-PCM": -19.0}, "energy_without_thermal_terms_by_ωB97M-V_kJ_per_mol": -92.1, "centre": "Si6", "centre's_charge": 2.09, "centre's_neighbours": [{"atoms": "Si6–O5", "group": "OH(Zr), which leaves", "length_ang": 2.671, "bond_order": 0.1, "charge": -0.8, "hydrogen_bonds_accepted": 0}, {"atoms": "Si6–F7", "group": "F", "length_ang": 1.607, "bond_order": 0.62, "charge": -0.59, "hydrogen_bonds_accepted": 0, "angle_from_the_leaving_atom": 174}, {"atoms": "Si6–F8", "group": "F", "length_ang": 1.598, "bond_order": 0.63, "charge": -0.57, "hydrogen_bonds_accepted": 0, "angle_from_the_leaving_atom": 76}, {"atoms": "Si6–F9", "group": "F", "length_ang": 1.593, "bond_order": 0.64, "charge": -0.57, "hydrogen_bonds_accepted": 0, "angle_from_the_leaving_atom": 75}, {"atoms": "Si6–O18", "group": "OH", "length_ang": 1.585, "bond_order": 0.87, "charge": -0.93, "hydrogen_bonds_accepted": 0, "angle_from_the_leaving_atom": 82}]}, {"point": "the products' complex", "molecules": "ZrH₉O₆⁺ + SiH₂O₂F₃⁻ + H₃PO₄", "free_energy_at_25_C_kJ_per_mol": {"ωB97M-V": -43.7, "PBE0-D3(BJ)": -30.0, "r²SCAN-D4": -44.3, "LC-ωPBE-D3(BJ)": -44.2, "ωB97M-V in C-PCM": -41.6}, "energy_without_thermal_terms_by_ωB97M-V_kJ_per_mol": -128.6, "centre": "Si6", "centre's_charge": 2.01, "centre's_neighbours": [{"atoms": "Si6–O5", "group": "OH₂(Zr), which leaves", "length_ang": 3.892, "bond_order": 0, "charge": -0.72, "hydrogen_bonds_accepted": 0}, {"atoms": "Si6–F7", "group": "F", "length_ang": 1.699, "bond_order": 0.52, "charge": -0.65, "hydrogen_bonds_accepted": 0}, {"atoms": "Si6–F8", "group": "F", "length_ang": 1.708, "bond_order": 0.48, "charge": -0.61, "hydrogen_bonds_accepted": 1}, {"atoms": "Si6–F9", "group": "F", "length_ang": 1.634, "bond_order": 0.6, "charge": -0.6, "hydrogen_bonds_accepted": 0}, {"atoms": "Si6–O17", "group": "OH", "length_ang": 1.677, "bond_order": 0.67, "charge": -0.86, "hydrogen_bonds_accepted": 1}, {"atoms": "Si6–O18", "group": "OH", "length_ang": 1.677, "bond_order": 0.67, "charge": -0.86, "hydrogen_bonds_accepted": 1}], "imaginary_modes_counted_as_real_per_cm": ["27i"]}], "barrier": {"at_25_C_kJ_per_mol": {"ωB97M-V": 42.7, "PBE0-D3(BJ)": 41.9, "r²SCAN-D4": 36.0, "LC-ωPBE-D3(BJ)": 49.5, "ωB97M-V in C-PCM": 36.8}, "range_over_the_methods_kJ_per_mol": 13.5, "that_range_as_percent_of_ωB97M-V's_barrier": 32, "by_ωB97M-V_it_runs": "from intermediate 6, a side well that is reached more easily than that top, to saddle 3", "its_parts_by_ωB97M-V_kJ_per_mol": {"energy_in_a_vacuum": -130.4, "the_continuum": 175.4, "zero_point_energy": -3.1, "thermal_enthalpy": -1.2, "minus_T_times_entropy": 2.0}, "the_same_rise_by_the_structures'_B3LYP-D4_kJ_per_mol": 62.3}, "rates": [{"celsius": 25, "barrier_by_ωB97M-V_kJ_per_mol": 42.7, "log10_of_the_rate_per_second_with_1_mol_per_L_of_etchant": {"ωB97M-V": 5.3, "PBE0-D3(BJ)": 5.5, "r²SCAN-D4": 6.5, "LC-ωPBE-D3(BJ)": 4.1, "ωB97M-V in C-PCM": 6.3}}, {"celsius": 80, "barrier_by_ωB97M-V_kJ_per_mol": 43.0, "log10_of_the_rate_per_second_with_1_mol_per_L_of_etchant": {"ωB97M-V": 6.5, "PBE0-D3(BJ)": 6.6, "r²SCAN-D4": 7.5, "LC-ωPBE-D3(BJ)": 5.5, "ωB97M-V in C-PCM": 7.4}}, {"celsius": 160, "barrier_by_ωB97M-V_kJ_per_mol": 43.6, "log10_of_the_rate_per_second_with_1_mol_per_L_of_etchant": {"ωB97M-V": 7.7, "PBE0-D3(BJ)": 7.8, "r²SCAN-D4": 8.5, "LC-ωPBE-D3(BJ)": 6.9, "ωB97M-V in C-PCM": 8.4}}], "another_path": {"mechanism": "associative: the centre takes a new group, and the bond breaks afterwards", "points": ["the reactants' complex", {"point": "saddle 4", "what": "Between the two ends of its descents, Si6–O18 forms.", "unstable_mode_per_cm": "165i", "that_mode_mostly_changes": ["Si6–O18"], "free_energy_at_25_C_kJ_per_mol": {"ωB97M-V": -36.9, "PBE0-D3(BJ)": -19.5, "r²SCAN-D4": -34.0, "LC-ωPBE-D3(BJ)": -32.0, "ωB97M-V in C-PCM": -51.2}, "energy_without_thermal_terms_by_ωB97M-V_kJ_per_mol": -119.7, "centre": "Si6", "centre's_charge": 2.04, "centre's_neighbours": [{"atoms": "Si6–O5", "group": "O(Zr), which leaves", "length_ang": 1.583, "bond_order": 0.86, "charge": -0.96, "hydrogen_bonds_accepted": 0}, {"atoms": "Si6–F7", "group": "F", "length_ang": 1.635, "bond_order": 0.59, "charge": -0.61, "hydrogen_bonds_accepted": 0, "angle_from_the_leaving_atom": 104}, {"atoms": "Si6–F8", "group": "F", "length_ang": 1.618, "bond_order": 0.6, "charge": -0.57, "hydrogen_bonds_accepted": 1, "angle_from_the_leaving_atom": 120}, {"atoms": "Si6–F9", "group": "F", "length_ang": 1.604, "bond_order": 0.63, "charge": -0.58, "hydrogen_bonds_accepted": 0, "angle_from_the_leaving_atom": 120}, {"atoms": "Si6–O18", "group": "OH₂", "length_ang": 2.289, "bond_order": 0.22, "charge": -0.74, "hydrogen_bonds_accepted": 0, "angle_from_the_leaving_atom": 86}]}, {"point": "intermediate 3", "what": "an adduct", "molecules": "SiZrH₁₀O₇F₃⁺ + H₂PO₄⁻ + H₂O", "free_energy_at_25_C_kJ_per_mol": {"ωB97M-V": -44.8, "PBE0-D3(BJ)": -31.4, "r²SCAN-D4": -44.4, "LC-ωPBE-D3(BJ)": -44.6, "ωB97M-V in C-PCM": -55.8}, "energy_without_thermal_terms_by_ωB97M-V_kJ_per_mol": -126.2, "centre": "Si6", "centre's_charge": 2.02, "centre's_neighbours": [{"atoms": "Si6–O5", "group": "O(Zr), which leaves", "length_ang": 1.612, "bond_order": 0.78, "charge": -0.92, "hydrogen_bonds_accepted": 0}, {"atoms": "Si6–F7", "group": "F", "length_ang": 1.671, "bond_order": 0.55, "charge": -0.63, "hydrogen_bonds_accepted": 0, "angle_from_the_leaving_atom": 97}, {"atoms": "Si6–F8", "group": "F", "length_ang": 1.647, "bond_order": 0.57, "charge": -0.58, "hydrogen_bonds_accepted": 1, "angle_from_the_leaving_atom": 119}, {"atoms": "Si6–F9", "group": "F", "length_ang": 1.628, "bond_order": 0.6, "charge": -0.6, "hydrogen_bonds_accepted": 0, "angle_from_the_leaving_atom": 120}, {"atoms": "Si6–O18", "group": "OH₂", "length_ang": 1.886, "bond_order": 0.41, "charge": -0.72, "hydrogen_bonds_accepted": 0, "angle_from_the_leaving_atom": 93}]}, {"point": "saddle 5", "what": "Between the two ends of its descents, Si6–O18 forms.", "unstable_mode_per_cm": "90i", "that_mode_mostly_changes": ["Si6–O18"], "free_energy_at_25_C_kJ_per_mol": {"ωB97M-V": -17.0, "PBE0-D3(BJ)": 0.1, "r²SCAN-D4": -17.9, "LC-ωPBE-D3(BJ)": -15.5, "ωB97M-V in C-PCM": -25.0}, "energy_without_thermal_terms_by_ωB97M-V_kJ_per_mol": -96.4, "centre": "Si6", "centre's_charge": 2.0, "centre's_neighbours": [{"atoms": "Si6–O5", "group": "O(Zr), which leaves", "length_ang": 1.628, "bond_order": 0.75, "charge": -0.92, "hydrogen_bonds_accepted": 0}, {"atoms": "Si6–F7", "group": "F", "length_ang": 1.625, "bond_order": 0.59, "charge": -0.6, "hydrogen_bonds_accepted": 0, "angle_from_the_leaving_atom": 111}, {"atoms": "Si6–F8", "group": "F", "length_ang": 1.697, "bond_order": 0.51, "charge": -0.59, "hydrogen_bonds_accepted": 1, "angle_from_the_leaving_atom": 93}, {"atoms": "Si6–F9", "group": "F", "length_ang": 1.638, "bond_order": 0.59, "charge": -0.6, "hydrogen_bonds_accepted": 0, "angle_from_the_leaving_atom": 144}, {"atoms": "Si6–O17", "group": "OH₂", "length_ang": 1.868, "bond_order": 0.43, "charge": -0.72, "hydrogen_bonds_accepted": 0, "angle_from_the_leaving_atom": 89}, {"atoms": "Si6–O18", "group": "OH₂", "length_ang": 2.96, "bond_order": 0.06, "charge": -0.81, "hydrogen_bonds_accepted": 0, "angle_from_the_leaving_atom": 76}]}, {"point": "intermediate 4", "what": "an adduct", "molecules": "SiZrH₁₂O₈F₃⁺ + H₂PO₄⁻", "free_energy_at_25_C_kJ_per_mol": {"ωB97M-V": -37.1, "PBE0-D3(BJ)": -18.4, "r²SCAN-D4": -37.5, "LC-ωPBE-D3(BJ)": -37.8, "ωB97M-V in C-PCM": -48.6}, "energy_without_thermal_terms_by_ωB97M-V_kJ_per_mol": -124.3, "centre": "Si6", "centre's_charge": 1.95, "centre's_neighbours": [{"atoms": "Si6–O5", "group": "O(Zr), which leaves", "length_ang": 1.68, "bond_order": 0.64, "charge": -0.9, "hydrogen_bonds_accepted": 0}, {"atoms": "Si6–F7", "group": "F", "length_ang": 1.675, "bond_order": 0.54, "charge": -0.63, "hydrogen_bonds_accepted": 0, "angle_from_the_leaving_atom": 96}, {"atoms": "Si6–F8", "group": "F", "length_ang": 1.712, "bond_order": 0.49, "charge": -0.6, "hydrogen_bonds_accepted": 1, "angle_from_the_leaving_atom": 94}, {"atoms": "Si6–F9", "group": "F", "length_ang": 1.684, "bond_order": 0.52, "charge": -0.64, "hydrogen_bonds_accepted": 0, "angle_from_the_leaving_atom": 171}, {"atoms": "Si6–O17", "group": "OH₂", "length_ang": 1.892, "bond_order": 0.4, "charge": -0.71, "hydrogen_bonds_accepted": 0, "angle_from_the_leaving_atom": 90}, {"atoms": "Si6–O18", "group": "OH₂", "length_ang": 1.901, "bond_order": 0.39, "charge": -0.69, "hydrogen_bonds_accepted": 0, "angle_from_the_leaving_atom": 88}]}, {"point": "saddle 6", "what": "Between the two ends of its descents, H22 moves from O11 to O5 and H26 moves from O17 to O15.", "unstable_mode_per_cm": "435i", "that_mode_mostly_changes": ["O5–H22", "O11–H22"], "free_energy_at_25_C_kJ_per_mol": {"ωB97M-V": -14.8, "PBE0-D3(BJ)": 0.8, "r²SCAN-D4": -22.2, "LC-ωPBE-D3(BJ)": -18.3, "ωB97M-V in C-PCM": -23.8}, "energy_without_thermal_terms_by_ωB97M-V_kJ_per_mol": -95.6, "centre": "Si6", "centre's_charge": 1.93, "centre's_neighbours": [{"atoms": "Si6–O5", "group": "O(Zr), which leaves", "length_ang": 1.726, "bond_order": 0.59, "charge": -0.93, "hydrogen_bonds_accepted": 1}, {"atoms": "Si6–F7", "group": "F", "length_ang": 1.738, "bond_order": 0.47, "charge": -0.6, "hydrogen_bonds_accepted": 1, "angle_from_the_leaving_atom": 92}, {"atoms": "Si6–F8", "group": "F", "length_ang": 1.683, "bond_order": 0.53, "charge": -0.64, "hydrogen_bonds_accepted": 0, "angle_from_the_leaving_atom": 95}, {"atoms": "Si6–F9", "group": "F", "length_ang": 1.696, "bond_order": 0.52, "charge": -0.64, "hydrogen_bonds_accepted": 0, "angle_from_the_leaving_atom": 173}, {"atoms": "Si6–O17", "group": "OH", "length_ang": 1.769, "bond_order": 0.53, "charge": -0.83, "hydrogen_bonds_accepted": 1, "angle_from_the_leaving_atom": 90}, {"atoms": "Si6–O18", "group": "OH₂", "length_ang": 1.945, "bond_order": 0.36, "charge": -0.7, "hydrogen_bonds_accepted": 0, "angle_from_the_leaving_atom": 89}], "other_changing_bonds": [{"atoms": "O5–H22", "length_ang": 1.333, "bond_order": 0.3}, {"atoms": "O11–H22", "length_ang": 1.118, "bond_order": 0.52}, {"atoms": "O15–H26", "length_ang": 1.096, "bond_order": 0.54}, {"atoms": "O17–H26", "length_ang": 1.349, "bond_order": 0.29}]}, {"point": "intermediate 5", "what": "an adduct", "molecules": "SiZrH₁₂O₈F₃⁺ + H₂PO₄⁻", "free_energy_at_25_C_kJ_per_mol": {"ωB97M-V": -32.5, "PBE0-D3(BJ)": -13.6, "r²SCAN-D4": -32.2, "LC-ωPBE-D3(BJ)": -34.7, "ωB97M-V in C-PCM": -38.4}, "energy_without_thermal_terms_by_ωB97M-V_kJ_per_mol": -126.0, "centre": "Si6", "centre's_charge": 1.95, "centre's_neighbours": [{"atoms": "Si6–O5", "group": "OH(Zr), which leaves", "length_ang": 1.78, "bond_order": 0.5, "charge": -0.84, "hydrogen_bonds_accepted": 0}, {"atoms": "Si6–F7", "group": "F", "length_ang": 1.732, "bond_order": 0.47, "charge": -0.6, "hydrogen_bonds_accepted": 1, "angle_from_the_leaving_atom": 89}, {"atoms": "Si6–F8", "group": "F", "length_ang": 1.68, "bond_order": 0.53, "charge": -0.64, "hydrogen_bonds_accepted": 0, "angle_from_the_leaving_atom": 93}, {"atoms": "Si6–F9", "group": "F", "length_ang": 1.683, "bond_order": 0.53, "charge": -0.64, "hydrogen_bonds_accepted": 0, "angle_from_the_leaving_atom": 173}, {"atoms": "Si6–O17", "group": "OH", "length_ang": 1.742, "bond_order": 0.57, "charge": -0.88, "hydrogen_bonds_accepted": 1, "angle_from_the_leaving_atom": 89}, {"atoms": "Si6–O18", "group": "OH₂", "length_ang": 1.922, "bond_order": 0.38, "charge": -0.7, "hydrogen_bonds_accepted": 0, "angle_from_the_leaving_atom": 87}]}, {"point": "saddle 7", "what": "Between the two ends of its descents, Si6–O5 breaks, H20 moves from O13 to O5 and H30 moves from O18 to O14.", "unstable_mode_per_cm": "91i", "that_mode_mostly_changes": ["O5–Si6"], "free_energy_at_25_C_kJ_per_mol": {"ωB97M-V": -3.4, "PBE0-D3(BJ)": 18.3, "r²SCAN-D4": -3.9, "LC-ωPBE-D3(BJ)": -1.2, "ωB97M-V in C-PCM": -8.0}, "energy_without_thermal_terms_by_ωB97M-V_kJ_per_mol": -94.1, "centre": "Si6", "centre's_charge": 1.96, "centre's_neighbours": [{"atoms": "Si6–O5", "group": "OH(Zr), which leaves", "length_ang": 2.255, "bond_order": 0.23, "charge": -0.8, "hydrogen_bonds_accepted": 1}, {"atoms": "Si6–F7", "group": "F", "length_ang": 1.663, "bond_order": 0.55, "charge": -0.63, "hydrogen_bonds_accepted": 0, "angle_from_the_leaving_atom": 179}, {"atoms": "Si6–F8", "group": "F", "length_ang": 1.688, "bond_order": 0.5, "charge": -0.6, "hydrogen_bonds_accepted": 1, "angle_from_the_leaving_atom": 85}, {"atoms": "Si6–F9", "group": "F", "length_ang": 1.687, "bond_order": 0.52, "charge": -0.64, "hydrogen_bonds_accepted": 0, "angle_from_the_leaving_atom": 82}, {"atoms": "Si6–O17", "group": "OH", "length_ang": 1.731, "bond_order": 0.6, "charge": -0.86, "hydrogen_bonds_accepted": 1, "angle_from_the_leaving_atom": 84}, {"atoms": "Si6–O18", "group": "OH", "length_ang": 1.737, "bond_order": 0.58, "charge": -0.83, "hydrogen_bonds_accepted": 1, "angle_from_the_leaving_atom": 85}], "other_changing_bonds": [{"atoms": "O14–H30", "length_ang": 1.065, "bond_order": 0.58}, {"atoms": "O18–H30", "length_ang": 1.411, "bond_order": 0.24}]}, "the products' complex"], "barrier_at_25_C_kJ_per_mol": {"ωB97M-V": 50.1, "PBE0-D3(BJ)": 55.4, "r²SCAN-D4": 44.9, "LC-ωPBE-D3(BJ)": 53.5, "ωB97M-V in C-PCM": 47.9}}, "other_minima": [{"point": "intermediate 6", "what": "an adduct", "molecules": "SiZrH₁₀PO₁₀F₃ + 2 H₂O", "free_energy_at_25_C_kJ_per_mol": {"ωB97M-V": -53.5, "PBE0-D3(BJ)": -37.1, "r²SCAN-D4": -48.8, "LC-ωPBE-D3(BJ)": -54.7, "ωB97M-V in C-PCM": -53.6}, "energy_without_thermal_terms_by_ωB97M-V_kJ_per_mol": -137.1, "centre": "Si6", "centre's_charge": 1.99, "centre's_neighbours": [{"atoms": "Si6–O5", "group": "O(Zr), which leaves", "length_ang": 1.643, "bond_order": 0.72, "charge": -0.88, "hydrogen_bonds_accepted": 0}, {"atoms": "Si6–F7", "group": "F", "length_ang": 1.698, "bond_order": 0.51, "charge": -0.65, "hydrogen_bonds_accepted": 0, "angle_from_the_leaving_atom": 93}, {"atoms": "Si6–F8", "group": "F", "length_ang": 1.735, "bond_order": 0.47, "charge": -0.62, "hydrogen_bonds_accepted": 1, "angle_from_the_leaving_atom": 91}, {"atoms": "Si6–F9", "group": "F", "length_ang": 1.64, "bond_order": 0.6, "charge": -0.6, "hydrogen_bonds_accepted": 0, "angle_from_the_leaving_atom": 124}, {"atoms": "Si6–O15", "group": "O(P)", "length_ang": 1.688, "bond_order": 0.61, "charge": -0.99, "hydrogen_bonds_accepted": 0, "angle_from_the_leaving_atom": 118}]}], "net_reaction": {"about": "That bond's reaction with the neutral reagent, between separate molecules in the continuum with no explicit water, each at 1 mol/L but for water, which is pure. Against eight measured equilibria, ωB97M-V's net reactions are 28 kJ/mol (109%) too favourable for the four in which HF replaces a borate's OH, and 6 (47%) off on average for the rest.", "smiles": "O + [OH][Zr]([OH])([OH])[O][Si](F)(F)F >> O[Si](F)(F)F + [OH][Zr]([OH])([OH])[OH]", "free_energy_at_25_C_kJ_per_mol": {"ωB97M-V": 25.9, "PBE0-D3(BJ)": 25.8, "r²SCAN-D4": 23.3, "LC-ωPBE-D3(BJ)": 28.2, "CCSD(T)": 27.8, "ωB97M-V in C-PCM": 22.2}, "energy_without_thermal_terms_by_ωB97M-V_kJ_per_mol": 49.6}, "other_saddles_or_held_points": {"about": "These are the structures' own B3LYP-D4 energies, with no thermal terms, above the reactants' complex. None is on the paths above.", "list": [{"between": ["the reactants' complex", "intermediate 6"], "is_a_saddle": true, "energy_kJ_per_mol": 19.6, "changing_bonds_ang": ["Si–O 2.44"]}, {"between": ["intermediate 5", "an adduct"], "is_a_saddle": true, "energy_kJ_per_mol": 43.0, "changing_bonds_ang": ["O–H 1.18", "O–H 1.24"]}, {"between": ["the products' complex", "an adduct"], "is_a_saddle": true, "energy_kJ_per_mol": 59.7, "changing_bonds_ang": ["O–Si 2.55"]}]}, "starts_in_the_search": 9486, "series": ["SiF₃ bound to a metal through O, in which what changes is the group that leaves", "SiF₃–OZr(OH)₃ with each etchant"], "structures_ang": {"the separate cluster": ["O -0.303 1.540 -2.015", "Zr -0.789 0.687 -0.309", "O -1.140 2.047 1.068", "O -2.361 -0.472 -0.546", "O 0.768 -0.471 0.300", "Si 1.858 -1.507 0.729", "F 2.170 -2.601 -0.387", "F 3.264 -0.834 1.065", "F 1.464 -2.335 2.033", "H -0.682 1.417 -2.898", "H -1.049 3.010 1.025", "H -3.201 -0.481 -0.064"], "the reactants' complex": ["O -1.625 1.376 -1.227", "Zr -0.841 -0.476 -1.363", "O -1.440 -0.821 0.764", "O -2.288 -1.532 -2.090", "O 0.235 -0.288 -3.114", "Si 1.536 0.231 -3.814", "F 2.877 -0.404 -3.227", "F 1.570 -0.091 -5.375", "F 1.742 1.810 -3.711", "O 1.030 0.403 -0.454", "O -0.489 3.629 2.991", "P -0.498 2.554 1.963", "O -1.553 1.374 2.365", "O -1.073 3.148 0.607", "O 0.784 1.794 1.700", "O 0.431 -2.341 -0.921", "O 0.482 -2.386 1.759", "O 1.702 -0.383 3.044", "H -2.525 1.573 -1.529", "H -1.546 -0.023 1.340", "H -2.876 -2.231 -2.398", "H 0.945 0.959 0.392", "H 1.828 -0.138 -0.360", "H 0.373 -3.149 2.346", "H -2.438 1.696 2.605", "H 1.371 0.440 2.601", "H -1.251 2.463 -0.118", "H 0.138 -3.175 -1.320", "H 1.010 -1.703 2.261", "H 0.580 -2.517 0.047", "H -0.857 -1.451 1.266", "H 2.667 -0.339 2.970"], "saddle 1": ["O 1.442 0.332 -0.885", "Zr -0.614 -0.290 -1.580", "O 0.372 -2.332 -1.158", "O -1.059 1.685 -1.651", "O -1.426 -0.653 0.182", "Si -1.822 -1.553 1.478", "F -2.335 -3.102 1.347", "F -1.580 -1.009 3.001", "F -3.418 -1.019 1.530", "O -1.949 -1.073 -2.810", "O -0.952 2.861 0.658", "P 0.486 2.740 1.321", "O 0.516 1.640 2.356", "O 0.610 4.096 2.169", "O 1.538 2.667 0.244", "O 0.707 -0.389 -3.444", "O 1.627 -0.557 1.894", "O -0.098 -2.220 1.498", "H 1.506 1.271 -0.507", "H 0.362 -2.497 -0.180", "H -1.000 2.269 -2.421", "H -1.975 -1.379 -3.726", "H 1.675 -0.354 -3.382", "H -1.012 2.432 -0.263", "H 1.813 -0.239 -0.189", "H 1.181 0.370 2.107", "H 0.587 4.904 1.629", "H 0.486 -0.941 -4.211", "H 2.201 -0.802 2.639", "H 0.039 -2.983 2.082", "H 1.269 -2.518 -1.476", "H 0.824 -1.356 1.747"], "intermediate 1": ["O -2.741 -1.043 1.111", "Zr -0.487 -1.075 0.804", "O -1.160 0.553 -0.540", "O -0.630 0.319 2.544", "O 1.353 -0.422 0.735", "Si 2.580 0.644 0.962", "F 3.451 0.022 -0.398", "F 3.811 0.160 1.924", "F 1.803 1.325 2.378", "O -0.397 -2.760 1.785", "O 0.535 -1.184 -3.146", "P 1.146 0.195 -3.204", "O 0.455 1.243 -2.369", "O 1.258 0.668 -4.734", "O 2.705 0.162 -2.901", "O -0.510 -2.189 -1.075", "O -3.132 1.354 2.293", "O 2.630 2.145 0.250", "H -3.091 -0.200 1.503", "H -0.518 0.844 -1.290", "H -1.438 0.885 2.597", "H -3.277 2.126 1.723", "H -0.817 -3.601 2.002", "H -0.092 -1.774 -1.924", "H -3.113 -1.771 1.635", "H 0.180 0.875 2.626", "H 0.408 0.663 -5.205", "H -0.279 -3.131 -1.056", "H 2.948 0.109 -1.940", "H 2.210 2.841 0.775", "H -2.056 0.548 -0.911", "H -3.735 1.469 3.045"], "saddle 2": ["O 0.883 -2.209 -0.858", "Zr -0.060 -1.386 0.911", "O -0.009 -3.070 1.856", "O -1.890 -1.301 0.083", "O 0.442 0.589 0.160", "Si 1.546 1.426 -0.769", "F 1.941 2.922 -0.251", "F 0.290 2.118 -1.722", "F 2.879 0.797 0.144", "O 1.995 -1.011 1.836", "O -2.165 2.897 -1.037", "P -2.605 2.255 0.357", "O -3.307 0.878 0.015", "O -1.303 1.947 1.133", "O -3.565 3.164 1.028", "O 2.192 0.802 -2.173", "O 0.636 -1.212 -3.209", "O -0.900 -0.253 2.665", "H 0.749 -1.873 -1.814", "H 0.386 -3.754 2.412", "H -2.515 -2.042 0.091", "H 2.529 -0.360 1.323", "H 2.574 -1.749 2.082", "H -1.280 2.601 -1.360", "H -2.722 0.049 0.015", "H -0.426 1.301 0.578", "H 3.030 0.331 -2.050", "H 1.357 -3.055 -0.874", "H 1.143 -0.387 -3.021", "H -0.271 -0.924 -3.398", "H -1.206 0.647 2.388", "H -0.347 -0.138 3.455"], "intermediate 2": ["O 0.186 -1.336 0.401", "Zr -0.067 0.160 2.073", "O -0.314 1.629 3.361", "O 2.092 -0.197 2.314", "O -1.905 0.640 0.905", "Si -2.981 -0.185 -0.159", "F -2.618 -1.611 0.671", "F -4.538 -0.288 0.309", "F -3.273 1.276 -0.932", "O -0.635 -1.315 3.202", "O 1.578 0.871 -3.886", "P 0.659 0.489 -2.634", "O 1.286 -0.640 -1.844", "O -0.673 -0.010 -3.346", "O 0.418 1.763 -1.874", "O 0.791 1.643 0.641", "O -2.508 -0.861 -1.612", "O 3.295 -0.198 0.011", "H 0.567 -1.096 -0.502", "H 1.661 2.031 0.819", "H 2.616 -0.241 1.441", "H 0.641 1.685 -0.370", "H -0.704 -2.268 3.340", "H 1.860 0.115 -4.428", "H -0.535 -1.973 0.271", "H -1.392 -0.290 -2.709", "H 2.366 -0.949 2.865", "H -1.945 1.603 0.767", "H -2.283 -1.803 -1.558", "H 3.963 -0.888 -0.121", "H -0.229 2.590 3.280", "H 2.620 -0.343 -0.698"], "saddle 3": ["O 1.640 1.317 -1.573", "Zr 1.470 -0.715 -0.527", "O -0.701 -0.183 -0.908", "O 3.449 -0.685 -0.501", "O 1.081 -2.165 0.793", "Si -0.856 -3.979 0.485", "F -2.027 -5.079 0.474", "F -1.578 -2.752 1.211", "F 0.188 -4.643 1.488", "O 1.113 0.649 1.241", "O -1.357 4.114 1.377", "P -1.062 3.154 0.130", "O -1.872 1.890 0.217", "O -1.619 3.928 -1.158", "O 0.435 3.022 0.074", "O 1.090 -2.005 -2.063", "O -1.282 0.120 2.311", "O -0.452 -3.824 -1.040", "H 2.542 1.630 -1.748", "H -1.165 0.613 -0.515", "H 4.140 -0.098 -0.836", "H 0.294 0.396 1.756", "H 0.957 1.590 0.975", "H -2.302 4.265 1.555", "H 1.172 2.055 -1.086", "H -1.153 4.756 -1.366", "H 1.214 -2.133 1.750", "H 0.687 -1.755 -2.908", "H -1.501 -0.767 1.983", "H -1.655 0.738 1.642", "H -1.063 -0.324 -1.796", "H 0.173 -3.129 -1.436"], "the products' complex": ["O -0.807 -1.987 1.338", "Zr 1.268 -1.140 0.860", "O 2.852 0.089 0.571", "O 1.409 -1.108 3.144", "O 0.134 0.737 1.437", "Si -3.025 0.374 -0.808", "F -3.616 -0.019 -2.352", "F -2.443 0.763 0.750", "F -4.537 0.745 -0.314", "O 0.605 -1.034 -1.061", "O 1.183 0.990 -2.489", "P 1.423 2.342 -1.734", "O 0.251 2.474 -0.665", "O 2.709 2.221 -0.845", "O 1.521 3.481 -2.673", "O 2.103 -2.896 0.998", "O -2.461 -1.189 -0.579", "O -2.075 1.605 -1.438", "H 2.778 1.378 -0.261", "H 0.351 1.468 0.811", "H 1.462 -1.942 3.640", "H -0.845 0.668 1.359", "H 0.959 0.165 -1.906", "H -0.320 -1.252 -1.260", "H -0.871 -2.939 1.511", "H -1.509 -1.758 0.665", "H 0.837 -0.513 3.657", "H 2.378 -3.634 1.556", "H -2.673 -1.812 -1.291", "H -0.665 2.173 -0.977", "H 3.770 -0.158 0.756", "H -2.146 1.707 -2.399"], "saddle 4": ["O -2.423 -2.003 0.434", "Zr -0.991 -0.768 1.682", "O -1.519 0.714 0.039", "O -2.479 -0.084 2.788", "O 0.511 0.551 2.065", "Si 2.025 1.012 2.082", "F 2.765 -0.117 3.004", "F 2.955 0.787 0.777", "F 2.454 2.284 2.960", "O -0.431 -2.265 2.843", "O 0.488 -0.727 -2.326", "P 1.031 0.675 -2.383", "O 0.316 1.700 -1.537", "O 1.040 1.081 -3.923", "O 2.591 0.696 -2.028", "O 0.349 -1.708 0.101", "O -2.153 -1.486 -2.135", "O 1.370 2.731 0.720", "H -2.353 -1.871 -0.564", "H -0.818 1.104 -0.567", "H -3.187 0.566 2.692", "H 0.651 3.238 1.128", "H 0.217 -2.981 2.818", "H 0.439 -1.349 -0.831", "H -3.363 -1.919 0.662", "H -1.221 -1.193 -2.286", "H 1.322 1.995 -4.104", "H 1.216 -2.048 0.366", "H 2.772 0.726 -1.067", "H 0.992 2.388 -0.131", "H -2.272 0.492 -0.530", "H -2.297 -2.221 -2.751"], "intermediate 3": ["O -2.979 -2.029 0.616", "Zr -0.893 -1.131 1.127", "O -1.549 0.096 -0.663", "O -1.884 0.217 2.268", "O 0.884 -0.277 1.316", "Si 2.078 0.804 1.400", "F 3.126 -0.115 2.322", "F 3.185 0.852 0.183", "F 2.050 1.966 2.540", "O -0.723 -2.717 2.287", "O 0.987 -1.329 -2.694", "P 1.300 0.129 -2.830", "O 0.463 1.078 -1.998", "O 1.180 0.468 -4.385", "O 2.846 0.436 -2.552", "O -0.213 -2.359 -0.642", "O -1.146 2.671 1.434", "O 1.139 2.058 0.350", "H -3.071 -2.995 0.646", "H -2.125 0.843 -0.435", "H -2.792 0.125 2.589", "H 0.259 2.345 0.771", "H -1.185 -3.551 2.443", "H 0.251 -1.941 -1.440", "H -3.414 -1.742 -0.204", "H -1.068 3.276 2.187", "H 1.333 1.401 -4.610", "H 0.271 -3.172 -0.428", "H 3.055 0.580 -1.606", "H 0.914 1.729 -0.572", "H -0.805 0.472 -1.229", "H -1.475 1.809 1.810"], "saddle 5": ["O -0.545 -1.414 -2.086", "Zr 1.018 -1.293 -0.463", "O 0.912 -3.260 -0.433", "O 2.740 -1.596 -1.961", "O -0.253 -0.679 0.921", "Si -0.725 -0.399 2.454", "F -1.261 -1.770 3.145", "F -2.265 0.135 1.981", "F -0.747 0.712 3.657", "O 2.464 -0.996 0.992", "O -3.074 1.619 -0.065", "P -2.182 1.748 -1.381", "O -0.798 2.233 -1.011", "O -2.255 0.513 -2.229", "O -2.978 2.880 -2.183", "O 1.215 0.704 -1.416", "O 1.030 -0.719 3.006", "O 0.256 2.234 1.526", "H -1.042 -2.243 -2.160", "H 0.419 1.332 -1.293", "H 3.382 -0.889 -2.140", "H -2.961 3.758 -1.765", "H 3.326 -1.436 1.019", "H -2.697 1.056 0.654", "H -1.215 -0.654 -2.159", "H 1.746 -0.831 2.241", "H 3.246 -2.425 -1.921", "H 1.491 0.772 -2.343", "H 1.391 -0.185 3.732", "H -0.186 2.290 0.649", "H 0.836 -3.973 -1.081", "H -0.289 2.776 2.114"], "intermediate 4": ["O -0.496 -1.396 -2.154", "Zr 0.998 -1.333 -0.450", "O 0.763 -3.308 -0.384", "O 2.681 -1.720 -2.007", "O -0.222 -0.612 0.874", "Si -0.614 0.016 2.382", "F -0.920 -1.461 3.110", "F -2.259 0.268 1.976", "F -0.836 0.828 3.841", "O 2.487 -1.084 0.955", "O -3.149 1.417 -0.227", "P -2.117 1.745 -1.394", "O -0.790 2.159 -0.782", "O -2.059 0.658 -2.422", "O -2.814 2.989 -2.115", "O 1.279 0.691 -1.381", "O 1.208 -0.076 2.883", "O -0.200 1.737 1.690", "H -1.040 -2.195 -2.229", "H 0.502 1.313 -1.215", "H 3.341 -1.032 -2.195", "H -2.906 3.779 -1.556", "H 3.401 -1.400 0.941", "H -2.779 0.957 0.570", "H -1.113 -0.602 -2.272", "H 1.834 -0.521 2.190", "H 3.171 -2.557 -1.950", "H 1.510 0.766 -2.321", "H 1.389 -0.449 3.760", "H -0.452 1.924 0.723", "H 0.702 -3.984 -1.072", "H -0.502 2.483 2.233"], "saddle 6": ["O -1.204 -1.928 1.237", "Zr 0.820 -1.045 1.154", "O 1.797 -2.456 2.119", "O 2.872 -0.244 0.758", "O 0.398 0.490 -0.179", "Si 0.567 2.189 -0.426", "F 2.226 2.152 0.092", "F 1.046 2.055 -2.034", "F 0.678 3.881 -0.463", "O 0.947 -2.370 -0.716", "O -0.679 -0.610 -2.083", "P -2.217 -0.768 -1.873", "O -2.851 -0.998 -3.314", "O -2.570 -1.899 -0.954", "O -2.781 0.606 -1.438", "O 0.364 0.195 2.673", "O -1.154 2.319 -0.812", "O 0.120 2.458 1.448", "H -1.767 -1.951 0.388", "H -2.850 -1.925 -3.612", "H 2.834 0.713 0.500", "H -0.171 -0.059 -1.253", "H 0.833 -3.330 -0.635", "H 0.372 -2.066 -1.453", "H -1.785 -1.644 1.960", "H -2.050 1.376 -1.167", "H 3.591 -0.367 1.398", "H 0.561 0.097 3.616", "H -1.420 3.198 -1.117", "H 0.214 1.642 2.040", "H 2.643 -2.893 2.279", "H 0.616 3.180 1.865"], "intermediate 5": ["O -1.179 -1.887 1.230", "Zr 0.894 -1.176 1.198", "O 1.787 -2.614 2.118", "O 2.892 -0.285 0.782", "O 0.415 0.489 -0.159", "Si 0.559 2.255 -0.335", "F 2.182 2.153 0.261", "F 1.127 2.144 -1.912", "F 0.670 3.934 -0.289", "O 0.880 -2.291 -0.759", "O -0.683 -0.828 -2.223", "P -2.180 -0.888 -1.980", "O -2.953 -1.419 -3.278", "O -2.619 -1.798 -0.864", "O -2.726 0.583 -1.796", "O 0.442 0.114 2.673", "O -1.119 2.317 -0.800", "O 0.037 2.374 1.512", "H -1.765 -1.864 0.381", "H -2.773 -0.912 -4.088", "H 2.826 0.684 0.576", "H 0.021 0.112 -0.992", "H 0.738 -3.251 -0.759", "H 0.268 -1.883 -1.449", "H -1.732 -1.593 1.971", "H -2.063 1.260 -1.398", "H 3.629 -0.418 1.400", "H 0.711 0.071 3.602", "H -1.401 3.199 -1.076", "H 0.182 1.536 2.070", "H 2.476 -3.229 2.399", "H 0.457 3.111 1.984"], "saddle 7": ["O 3.772 0.378 0.783", "Zr 1.769 0.635 -0.260", "O 2.300 2.181 -1.304", "O 1.052 -1.038 1.135", "O -0.330 0.843 -0.561", "Si -2.058 1.185 0.847", "F -3.348 1.467 1.859", "F -1.303 0.042 1.833", "F -2.544 2.246 -0.371", "O 2.263 -0.844 -1.477", "O -1.296 -3.727 -2.277", "P -0.877 -2.611 -1.236", "O -0.853 -1.277 -2.069", "O -2.015 -2.470 -0.185", "O 0.440 -2.993 -0.652", "O 1.435 1.793 1.645", "O -1.033 2.393 1.544", "O -2.811 -0.136 0.006", "H 4.116 -0.522 0.908", "H -0.687 -0.446 -1.513", "H 0.863 -1.863 0.618", "H -0.494 1.567 -1.188", "H 1.883 -1.738 -1.382", "H -2.177 -3.617 -2.678", "H 3.977 0.870 1.596", "H 0.453 2.082 1.696", "H 0.201 -0.787 1.555", "H 1.670 1.405 2.502", "H -1.145 3.267 1.142", "H -2.381 -1.477 -0.069", "H 2.435 3.072 -1.645", "H -3.280 0.122 -0.800"], "intermediate 6": ["O -2.315 0.968 1.002", "Zr -1.274 -0.694 -0.024", "O -1.443 -1.955 1.872", "O -2.988 -1.500 -0.519", "O -0.760 0.354 -1.586", "Si 0.234 1.084 -2.673", "F 0.083 -0.188 -3.787", "F 0.382 2.485 -1.660", "F -0.275 2.107 -3.850", "O 0.400 0.143 1.165", "O 2.319 -1.534 -1.652", "P 2.708 -0.085 -1.506", "O 2.616 0.504 -0.123", "O 4.209 0.018 -2.059", "O 1.892 0.809 -2.526", "O 0.087 -2.290 -0.675", "O -1.025 3.168 0.537", "O 0.389 -1.052 3.626", "H -1.880 1.876 0.858", "H -2.315 -2.216 2.209", "H -3.755 -1.955 -0.147", "H 0.566 -0.170 2.083", "H 1.289 0.289 0.698", "H -0.523 2.951 -0.282", "H -3.269 1.069 0.853", "H 0.129 -0.546 4.413", "H 4.617 0.892 -1.942", "H 0.211 -3.075 -0.117", "H -1.565 3.940 0.313", "H 1.001 -2.024 -1.062", "H -0.864 -1.746 2.649", "H 1.116 -1.627 3.914"]}, "run_times": ["search by a learned potential (OrbMol-v2) plus a model of solvation (32 atoms): 1,182 s on 32 vCPUs (AMD EPYC).", "convergence of saddles, with the descents to their ends, by B3LYP-D4 in C-PCM water, in PySCF, 18 runs (32 atoms): 146 to 2,980 s each on 16 vCPUs (AMD EPYC, Intel Xeon).", "relaxation of the lowest candidates by B3LYP-D4 in C-PCM water, in PySCF, 9 runs (32 atoms): 109 to 1,047 s each on 16 vCPUs (AMD EPYC, Intel Xeon).", "search by a learned potential (OrbMol-v2) plus a model of solvation, 5 runs (12 to 32 atoms): 85 to 3,398 s each on 16 vCPUs (AMD EPYC, Intel Xeon).", "vibrations by B3LYP-D4 in C-PCM water, in PySCF, 18 runs (32 atoms): 1,385 to 3,011 s each on 32 vCPUs (AMD EPYC, Intel Xeon).", "def2-TZVPD single points in PySCF, in four functionals in SMD water, and in ωB97M-V also in C-PCM and a vacuum, 20 runs (32 atoms): 706 to 1,632 s each on 16 vCPUs (AMD EPYC, Intel Xeon).", "relaxation of the lowest candidates by B3LYP-D4 in C-PCM water, in PySCF, 3 runs (12 to 20 atoms): 146 to 896 s each on 8 vCPUs (AMD EPYC).", "vibrations by B3LYP-D4 in C-PCM water, in PySCF, 3 runs (12 to 20 atoms): 173 to 352 s each on 16 vCPUs (AMD EPYC, Intel Xeon).", "def2-TZVPD single points in PySCF, in four functionals in SMD water, and in ωB97M-V also in C-PCM and a vacuum, 6 runs (3 to 20 atoms): 18 to 464 s each on 4 vCPUs (AMD EPYC, Intel Xeon).", "search by a learned potential (OrbMol-v2) plus a model of solvation, 3 runs (3 to 9 atoms): 10 to 228 s each on 4 vCPUs (AMD EPYC).", "relaxation of the lowest candidates by B3LYP-D4 in C-PCM water, in PySCF, 3 runs (3 to 9 atoms): 16 to 136 s each on 4 vCPUs (AMD EPYC).", "vibrations by B3LYP-D4 in C-PCM water, in PySCF, 3 runs (3 to 9 atoms): 7 to 128 s each on 4 vCPUs (AMD EPYC)."]}